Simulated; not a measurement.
{"formula": "BaPbSn2Cl8", "space_group": "P-1", "property": "electric field gradients and quadrupole couplings", "method": {"name": "r²SCAN+rVV10", "program": "dft", "known_error": "In our tests on 74 crystals, 83 quadrupole couplings of various elements lay typically 10% from the measured ones, and within 25% four times in five, though small ones can be far off."}, "notes": ["The gradients are for atoms at rest. Vzz is the tensor's principal value of largest size. A coupling is the size of eQVzz/h, for the isotope's tabulated quadrupole moment Q (Stone, IAEA, INDC(NDS)-0833, 2021). A site's number counts its element's sites in the structure's order.", "Spin–orbit coupling is left out, which can move the gradients at and beside Pb and Sn. In our tests it moved some heavy elements' by next to nothing, and Bi's in Bi₂Se₃ by over half.", "We haven't compared a gradient at Pb with measurement, so the known error doesn't cover it.", "The remaining notes are on the crystal's structure and ground state.", "Without spin–orbit coupling, the gap in r²SCAN+rVV10 of a halide of Tl or Pb is typically about 10% too narrow.", "With spin–orbit coupling a gap in r²SCAN+rVV10 is usually too narrow, so it needn't be nearer the real one than the gap without."], "caution": "Some of these results are doubtful; see the notes after them.", "values": {"sites": {"Ba": {"Vzz_1e21_V_per_m2": 7.46, "asymmetry": 0.88, "isotope": "137Ba", "quadrupole_coupling_size_MHz": 42.6, "highest_NQR_line_MHz": 23.9}, "Pb": {"Vzz_1e21_V_per_m2": -7.7, "asymmetry": 0.25}, "Sn": {"Vzz_1e21_V_per_m2": -9.87, "asymmetry": 0.31}, "Cl1": {"Vzz_1e21_V_per_m2": 7.66, "asymmetry": 0.82, "Vzz_axis": "at 21° to its shortest bond (to Sn)", "isotope": "35Cl", "quadrupole_coupling_size_MHz": 15.1, "highest_NQR_line_MHz": 8.37}, "Cl2": {"Vzz_1e21_V_per_m2": -5.96, "asymmetry": 0.85, "Vzz_axis": "at 86° to its shortest bond (to Sn)", "isotope": "35Cl", "quadrupole_coupling_size_MHz": 11.8, "highest_NQR_line_MHz": 6.56}, "Cl3": {"Vzz_1e21_V_per_m2": 11.8, "asymmetry": 0.48, "Vzz_axis": "towards a neighbouring Sn", "isotope": "35Cl", "quadrupole_coupling_size_MHz": 23.3, "highest_NQR_line_MHz": 12.1}, "Cl4": {"Vzz_1e21_V_per_m2": 9.6, "asymmetry": 0.26, "Vzz_axis": "towards a neighbouring Sn", "isotope": "35Cl", "quadrupole_coupling_size_MHz": 19.0, "highest_NQR_line_MHz": 9.59}}}, "structure": {"cell": {"a": 6.007, "b": 6.846, "c": 9.255, "alpha": 90.81, "beta": 91.27, "gamma": 90.68}, "sites": [["Ba", "1a", 0, 0, 0], ["Pb", "1b", 0, 0, 0.5], ["Sn", "2i", 0.5261, 0.5069, 0.2568], ["Cl", "2i", 0.2132, 0.2, 0.2674], ["Cl", "2i", 0.2876, 0.1133, 0.7437], ["Cl", "2i", 0.2658, 0.6573, 0.4473], ["Cl", "2i", 0.265, 0.6306, 0.0517]], "relaxed_in": "r²SCAN+rVV10", "starting_structure": "a calculated one from the Alexandria database"}, "ground_state": {"method": "r²SCAN+rVV10", "program": "dft", "energy_above_hull_meV_per_atom": 77, "magnetic_order": "none"}, "notes_on_the_results": {"notes": ["By Löwdin's projections, Cl1's p orbital along the axis of Vzz holds 1.72 electrons, and the two across it 1.88 each on average; Cl3's p orbital along the axis of Vzz holds 1.66 electrons, and the two across it 1.90 each on average; Cl4's p orbital along the axis of Vzz holds 1.69 electrons, and the two across it 1.89 each on average. These counts move charge from anions to cations, so they compare only between sites with like neighbours, and to about 0.03 electron. In our tests such counts followed large changes of a gradient, but not always those of about 10%.", "Where the asymmetry is near 1, Vzz's sign and axis say little."]}, "run_times": {"this_property": ["r²SCAN+rVV10 single point with electric field gradients (12 atoms, 96 k-points): 10 s on 16 vCPUs (Intel Xeon).", "r²SCAN+rVV10 single point (12 atoms, 96 k-points): 14 s on 16 vCPUs (Intel Xeon).", "Together these used 6.4 vCPU-minutes."]}}